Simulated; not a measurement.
{"formula": "YScO3", "space_group": "R-3", "property": "large polarons", "method": {"name": "r²SCAN, by Fröhlich's model and Feynman's solution of it, from the band masses, the Born charges and the vibrations at Γ", "program": "dft", "known_error": "In our tests on six simple semiconductors and halides, the electrons' coupling lay within 20% of the value that follows from measurements in five (listed by Devreese, arXiv:cond-mat/0004497) and was half of it in CuCl (whose measured phonon we took from memory), and holes, edges of d or f bands and compounds of Pb, Bi or Po weren't tested."}, "notes": ["Masses are in electron masses, at the polar phonons' energy from each band edge, and α is the Fröhlich coupling. The model leaves out short-range forces, which can trap a carrier whatever its α.", "Here k is in the reciprocal vectors of the cell that is given.", "The remaining notes are on the crystal's structure and ground state.", "The gap in r²SCAN is typically 20 to 30% too narrow, by our tests."], "caution": "Some of these results are doubtful; see the notes after them.", "values": {"electron_frohlich_coupling": 3.1, "electron_polaron_binding_meV": 256, "electron_polaron_mass_m_e": 3.8, "hole_frohlich_coupling": null, "hole_polaron_binding_meV": null, "hole_polaron_mass_m_e": null, "mean_longitudinal_polar_phonon_meV": 79}, "structure": {"cell": {"a": 5.542, "c": 14.709}, "sites": [["Y", "6c", 0, 0, 0.1376], ["Sc", "6c", 0, 0, 0.3521], ["O", "18f", 0.0211, 0.3056, 0.253]], "relaxed_in": "r²SCAN", "starting_structure": "a calculated one from the Open Quantum Materials Database"}, "ground_state": {"method": "r²SCAN", "program": "dft", "energy_above_hull_meV_per_atom": 61, "magnetic_order": "none"}, "notes_on_the_results": {"notes": ["ε∞ is 4.12 and ε₀ is 17.2, and 1/ε∞ − 1/ε₀, as a mean over directions, is 0.184. The longitudinal polar modes that screen most lie at about 83 meV.", "Electrons, at a point near k = (0.37, 0.24, 0.51): the conductivity mass is 1.9, and α uses ⟨√m⟩² = 1.6. Summed over the polar modes, α is 3.10, and with a mean phonon of 79 meV the length √(ħ/2mω) is 5.5 Å. The polaron is bound by 256 meV, and its mass is 3.8. So heavy a carrier, with so short a length, may really be a small polaron, which this model doesn't describe.", "Holes, at a point near k = (0.03, 0.39, 0.22): the conductivity mass is 3.7, and α uses ⟨√m⟩² = 3.8. Summed over the polar modes, α is 4.74, and with a mean phonon of 79 meV the length √(ħ/2mω) is 3.6 Å. The polaron is bound by 400 meV, and its mass is 16. With the band's anisotropy, the coupling adds to the polaron's mass, to first order, as α = 5.84 would in a round band. By direction and band, the masses run from about 1.6 to 13 or more, so one mass stands for them only roughly. The polaron's mass is unsure, since at so strong a coupling it rises steeply with any error in α, and the carrier may trap itself. Many carriers would lie further from the edge than the band was followed, so the conductivity mass and the polaron's mass are rough. None of these numbers for the holes counts as a value, since in some directions their band turns back short of the energy at which its mass is fitted, so that the fitted masses jump from one direction to the next, and since in r²SCAN another valley, or a flat stretch of the band, lies within 0.05 eV of their edge, and the model leaves that out.", "Each band within 0.12 eV of an edge is calculated out to 0.4 Å⁻¹ from it, and interpolated smoothly between the calculated directions. The conductivity mass is from the carriers' mean squared speed in those bands, by Boltzmann's weights. Their kT is set to two fifths of the phonons' energy, so that a parabolic band's current would be carried at that energy.", "For the coupling and the range of masses, a band is taken as a parabola in each direction, which understates α and the polaron's mass where it flattens further out. Where it doesn't reach the phonons' energy, the parabola is fitted where it comes nearest to that, and is rough. In the coupling, a split-off band counts by its Boltzmann factor at 300 K, or is left out if it's over 0.04 eV away and flat in some direction. A polaron's mass is the conductivity mass times the factor that Feynman's whole solution gives for the ellipsoid that best fits its band.", "The remaining notes are on the crystal's structure and ground state.", "Another structure of this formula, one from the Materials Project in space group Pnma, lies 46 meV per atom below the crystal."]}, "run_times": {"this_property": ["r²SCAN DFPT Γ-point phonons, permittivity and Born charges with their ground state (10 atoms, 4×4×4 k-mesh, further k-points of its own for the field's response): 12 s on 16 vCPUs (AMD EPYC).", "r²SCAN single point with band energies, 2 runs (10 atoms, 4×4×4 k-mesh, bands at 393 k-points): 10 s each on 16 vCPUs (AMD EPYC).", "r²SCAN single point with band energies, 2 runs (10 atoms, 4×4×4 k-mesh, bands at 1 k-point): 5 s each on 4 vCPUs (AMD EPYC).", "Together these used 9.2 vCPU-minutes."]}}